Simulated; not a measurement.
{"formula": "LaNi2SbP", "space_group": "P4/nmm", "property": "plasma frequency and Fermi velocity", "method": {"name": "r²SCAN", "program": "The DFT code and BoltzTraP2 26.3.1", "known_error": "In our tests on 28 metals, its plasma frequencies missed the measured ones by 13% in the median and were mostly too high, most of all in the magnets Fe and FeSn, at 1.7 and 2.6 times the measured."}, "notes": ["BoltzTraP2 interpolated the bands from 288 irreducible k-points. The sums over the Fermi surface are at 300 K, without spin–orbit coupling. The plasma frequency is Drude's, unscreened. All electrons are taken to have one mean free path λ, which isn't calculated. Correlations that make electrons heavier are left out."], "values": {"plasma_frequency_eV": 3.38, "rms_fermi_velocity_1e5_m_per_s": 4.58, "resistivity_times_mean_free_path_1e-16_ohm_m2": 20.6, "lowest_plasma_frequency_eV": 2.25, "highest_plasma_frequency_eV": 3.83, "resistivity_times_mean_free_path_along_best_axis_1e-16_ohm_m2": 16.0, "resistivity_times_mean_free_path_along_worst_axis_1e-16_ohm_m2": 47.9}, "structure": {"origin_choice": 2, "cell": {"a": 4.309, "c": 9.664}, "sites": [["La", "2c", 0.25, 0.25, 0.2698], ["Ni", "2a", 0.75, 0.25, 0], ["Ni", "2c", 0.25, 0.25, 0.5904], ["Sb", "2c", 0.25, 0.25, 0.8642], ["P", "2b", 0.75, 0.25, 0.5]], "relaxed_in": "r²SCAN", "starting_structure": "a calculated one, made by putting other elements into a structure from the Materials Project or the Crystallography Open Database and relaxing it with the learned potential PET-OMat"}, "ground_state": {"method": "r²SCAN", "program": "dft", "energy_above_hull_meV_per_atom": 53, "magnetic_order": "none"}, "notes_on_the_results": {"notes": ["The plasma frequency is 3.83 eV in the ab plane and 2.25 along c, with a root mean square of 3.38. On their own k-mesh, these sums have 0.38 states per eV and atom at the Fermi level.", "The resistivity times λ is 16.0 × 10⁻¹⁶ Ω m² in the ab plane and 47.9 along c, with a harmonic mean of 20.6."]}, "run_times": {"this_property": ["r²SCAN single point with band energies (10 atoms, 256 k-points, bands at 50 k-points): 20 s on 4 vCPUs (AMD EPYC).", "r²SCAN single point with band energies, 4 runs (10 atoms, 256 k-points): from 12 s (bands at 288 k-points) to 15 s (bands at 320 k-points) on 16 vCPUs (AMD EPYC), summing to 54 s.", "BoltzTraP2, band interpolation and Boltzmann transport, 3 runs (10 atoms, 7 bands): from 3 s (50 irreducible k-points) to 5 s (288 irreducible k-points) on 4 vCPUs (AMD EPYC), summing to 12 s.", "Together these used 17 vCPU-minutes."]}}